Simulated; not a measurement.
{"material": "R-3m PtCoO₂(01-12) on Fm-3m HoS(100)", "family": "joints between two conductors", "design": {"substrate": "HoS", "film": "PtCoO2", "fit": 1}, "method": "One abrupt interface between two stoichiometric slabs in vacuum, at 0 K, with the film strained to the substrate. Indices are on the axes of each space group's standard setting. Each crystal was relaxed beforehand in r²SCAN+rVV10 in VASP. The learned potential PET-MAD ranked its faces and endings, and with D3 chose the arrangement, and but for magnetic metals and some other magnets set the film's thinning and inner displacements and each slab's far face, which DFT holds as they are. r²SCAN+rVV10 in our DFT code (PAW, 480 eV, dipole correction) relaxed up to 6 Å on each side of the interface, and the same atoms of each slab alone, for up to three pairs of endings. The values are those of the pair with the highest work of separation less the cost of its two cuts, which is the potential's less what the bare slabs gain in DFT.", "check_against_measurements": {"summary": "The works were compared with published values for 30 pairs. The 6 pairs of solid elements, whose values rest on estimated surface energies, were 0.27 J/m² off (root mean square), but the 24 of a metal on a carbide, nitride or boride, mostly measured as liquid drops and then raised by 28% (the median by which the solid metals' calculated surface energies exceed their liquids' measured surface tensions), were 1.3 J/m² too high on average, and their differences hardly beat predicting none (1.15 against 1.26 J/m²). The work functions of 41 faces, nearly all of elements, were 0.31 eV off, and 0.11 eV too low on average. Works between other compounds, and the distance, are unchecked. About a fifth of the library was added after this comparison: most of its magnets, ordered alloys and semimetals, every crystal of over 24 atoms, and those with Pr, Nd or a noble gas.", "properties": {"work of separation": {"bar": "missed, with an error in a change of 1.18 J/m², against a bar of 0.45 and 1.44 for predicting no change", "least_change_taken_as_resolved": "1.45 J/m²"}, "contact potential": {"bar": "missed, with an error in a change of 0.41 eV, against a bar of 0.30 and 0.82 for predicting no change", "least_change_taken_as_resolved": "0.45 eV"}}}, "warnings": ["The 4f electrons of Ho are held in the core, as for a trivalent atom, by pslibrary's PAW files with an added f projector that was set by agreement with VASP.", "Nothing tests how far the two crystals would react in time, or whether this interface could be grown. Other faces, endings or oxygen contents can give very different values."], "caution": "Some of these results are doubtful; see the notes after them.", "substrate": {"formula": "HoS", "space_group": "Fm-3m", "lattice_lengths_A": [5.457, 5.457, 5.457], "face": "(100)", "cells_in_the_ending": 1, "outer_planes_before_relaxing": "HoS, HoS at 2.7 Å", "on_the_relaxed_bare_face": "each element's outermost atom lies at a depth of 0.0 Å for S and 0.4 Å for Ho", "bare_work_function_eV": 2.42}, "film": {"formula": "PtCoO2", "space_group": "R-3m", "lattice_lengths_A": [2.815, 2.815, 17.819], "face": "(01-12)", "cells_in_the_ending": 1, "outer_planes_before_relaxing": "O, PtCo at 0.5 Å, O at 1.1 Å, O at 2.4 Å", "on_the_relaxed_bare_face": "each element's outermost atom lies at a depth of 0.0 Å for O, 0.5 Å for Co and 0.5 Å for Pt", "note": "The lattice lengths are the unstrained crystal's, and the bare levels the strained film's.", "bare_work_function_eV": 5.02}, "fit": "6 cells of PtCoO₂(01-12) on 7 of HoS(100), with [2-1-10] along [001], in 104.2 Å² and 190 atoms; the film is strained by +3.4% and −3.1% in the plane and +0.0% along its normal", "values": {"work_of_separation_J_per_m2": 2.59, "shortest_distance_across_A": 2.19, "contact_potential_eV": 2.6}, "standard_errors": {}, "definitions": {"work_of_separation_J_per_m2": "The energy to part the interface into two relaxed slabs, with the film still strained.", "shortest_distance_across_A": "The shortest distance between an atom of the substrate and one of the film.", "contact_potential_eV": "The film's work function less the substrate's, on the bare faces that join."}, "search": ["the learned potential PET-MAD, with D3's dispersion, relaxed 32 placings, and has a work of separation of 2.58 J/m² for this one", "HoS ends, before relaxing and in one cell of its face, in HoS, HoS at 2.7 Å", "PtCoO₂ ends, before relaxing and in one cell of its face, in O, PtCo at 0.5 Å, O at 1.1 Å, O at 2.4 Å", "the potential has no spin, and was given Y in place of Ho"], "other_endings": [], "bonding": "shortest distance across 2.19 Å (O–Ho, the film's atom first); contacts within 1.17 times their covalent radii and 0.7 Å of both atoms' shortest: O–Ho 11.5 per nm² at 2.19–2.98 Å, Co–Ho 4.8 per nm² at 2.41–3.32 Å, Pt–Ho 7.7 per nm² at 2.70–3.00 Å", "structure": {"cell_A": [[3.859, 3.859, 0.0], [-15.435, 11.576, 0.0], [0.0, 0.0, 38.4]], "symbols": "Ho S Ho S Ho S Ho S Ho S Ho S Ho S Ho S Ho S Ho S Ho S Ho S Ho S Ho S Ho S Ho S Ho S Ho S Ho S Ho S Ho S Ho S Ho S Ho S Ho S Ho S Ho S Ho S Ho S Ho S Ho S Ho S Ho S Ho S Ho S O Co Pt O O Co Pt O O Co Pt O O Co Pt O O Co Pt O O Co Pt O O Co Pt O O Co Pt O O Co Pt O O Co Pt O O Co Pt O O Co Pt O O Co Pt O O Co Pt O O Co Pt O O Co Pt O O Co Pt O O Co Pt O O Co Pt O O Co Pt O O Co Pt O O Co Pt O O Co Pt O O Co Pt O O Co Pt O O Co Pt O O Co Pt O O Co Pt O O Co Pt O O Co Pt O", "substrate_atoms": 70, "positions_from_the_learned_potential_A": [[-11.58, 11.58, 7.46], [-9.65, 13.51, 7.15], [-9.65, 13.51, 10.02], [-11.58, 11.58, 10.1], [-11.58, 11.58, 12.81], [-9.65, 13.51, 12.81], [-9.64, 13.5, 15.54], [-11.57, 11.57, 15.65], [-11.42, 11.42, 19.1], [-9.62, 13.48, 18.2], [-7.72, 7.72, 7.46], [-5.79, 9.65, 7.15], [-5.79, 9.65, 10.02], [-7.72, 7.72, 10.1], [-7.72, 7.72, 12.81], [-5.79, 9.65, 12.81], [-5.79, 9.65, 15.5], [-7.72, 7.72, 15.64], [-7.62, 7.62, 18.89], [-5.9, 9.76, 18.2], [-7.72, 11.58, 7.46], [-9.65, 9.65, 7.15], [-9.65, 9.65, 10.02], [-7.72, 11.58, 10.1], [-7.72, 11.58, 12.81], [-9.65, 9.65, 12.81], [-9.64, 9.64, 15.52], [-7.72, 11.58, 15.62], [-7.77, 11.62, 19.0], [-9.57, 9.56, 18.23], [-3.86, 3.86, 7.46], [-1.93, 5.79, 7.15], [-1.93, 5.79, 10.02], [-3.86, 3.86, 10.1], [-3.86, 3.86, 12.81], [-1.93, 5.79, 12.81], [-1.94, 5.79, 15.61], [-3.86, 3.86, 15.66], [-3.93, 3.92, 18.98], [-2.01, 5.87, 18.46], [-3.86, 7.72, 7.46], [-5.79, 5.79, 7.15], [-5.79, 5.79, 10.02], [-3.86, 7.72, 10.1], [-3.86, 7.72, 12.81], [-5.79, 5.79, 12.81], [-5.79, 5.79, 15.5], [-3.86, 7.72, 15.64], [-4.09, 7.94, 19.21], [-5.79, 5.78, 18.18], [-0.0, 0.0, 7.46], [1.93, 1.93, 7.15], [-13.51, 13.51, 10.02], [-0.0, 0.0, 10.1], [0.0, 0.0, 12.81], [1.93, 1.93, 12.81], [-13.5, 13.5, 15.62], [-11.57, 15.43, 15.64], [-0.07, 0.06, 19.29], [-13.45, 13.44, 18.41], [-0.0, 3.86, 7.46], [-1.93, 1.93, 7.15], [-1.93, 1.93, 10.02], [-0.0, 3.86, 10.1], [0.0, 3.86, 12.81], [-1.93, 1.93, 12.81], [-1.92, 1.92, 15.55], [-0.0, 3.86, 15.66], [0.01, 3.84, 19.2], [-1.95, 1.95, 18.2], [-5.37, 7.3, 31.25], [-3.6, 7.46, 30.77], [-6.72, 8.65, 30.73], [-3.64, 5.57, 30.35], [-3.85, 7.71, 28.96], [-3.96, 5.89, 28.48], [-5.25, 9.11, 28.43], [-2.15, 6.01, 27.96], [-4.3, 6.23, 26.65], [-2.48, 6.34, 26.13], [-5.7, 7.63, 26.13], [-2.59, 4.53, 25.63], [-2.81, 6.67, 24.29], [-2.91, 4.84, 23.8], [-4.21, 8.07, 23.8], [-5.6, 9.46, 23.23], [-3.25, 5.14, 21.93], [-5.9, 9.76, 21.34], [-4.64, 6.51, 21.45], [-6.0, 7.92, 20.7], [-0.87, 2.8, 31.25], [0.9, 2.96, 30.77], [-2.22, 4.15, 30.73], [0.86, 1.07, 30.35], [0.65, 3.21, 28.96], [0.54, 1.39, 28.48], [-0.75, 4.61, 28.43], [-13.08, 13.08, 27.96], [0.2, 1.73, 26.65], [-13.42, 13.42, 26.13], [-1.2, 3.13, 26.13], [-13.53, 11.6, 25.62], [1.69, 2.17, 24.3], [-13.85, 11.92, 23.79], [0.29, 3.57, 23.82], [-1.1, 4.96, 23.29], [-14.21, 12.25, 21.9], [-1.42, 5.28, 21.47], [-0.17, 2.08, 21.45], [-1.52, 3.5, 20.84], [-11.8, 9.87, 31.25], [-10.03, 10.03, 30.77], [-13.15, 11.22, 30.73], [-10.07, 8.14, 30.35], [-10.28, 10.28, 28.96], [-10.39, 8.46, 28.48], [-11.68, 11.68, 28.43], [-8.58, 8.58, 27.96], [-10.73, 8.8, 26.65], [-8.92, 8.92, 26.13], [-12.13, 10.2, 26.13], [-9.03, 7.1, 25.61], [-9.24, 9.24, 24.28], [-9.34, 7.41, 23.76], [-10.64, 10.64, 23.83], [-12.03, 12.03, 23.33], [-9.67, 7.74, 21.86], [-12.37, 12.37, 21.5], [-11.09, 9.17, 21.42], [-12.46, 10.59, 20.91], [-3.44, 9.23, 31.25], [-5.53, 5.53, 30.77], [-8.65, 6.72, 30.73], [-1.71, 7.5, 30.35], [-5.78, 5.78, 28.96], [-2.03, 7.82, 28.48], [-7.18, 7.18, 28.43], [-4.07, 4.08, 27.96], [-2.37, 8.16, 26.65], [-4.41, 4.42, 26.13], [-3.77, 9.56, 26.13], [-0.67, 6.45, 25.63], [-4.74, 4.74, 24.3], [-0.98, 6.77, 23.8], [-6.15, 6.15, 23.85], [-7.51, 7.51, 23.33], [-1.29, 7.11, 21.93], [-7.86, 7.86, 21.37], [-2.66, 8.49, 21.45], [-7.92, 6.0, 20.7], [1.06, 4.73, 31.25], [-1.03, 1.03, 30.77], [-0.29, 6.08, 30.73], [2.79, 3.0, 30.35], [-1.28, 1.28, 28.96], [2.47, 3.32, 28.48], [-2.68, 2.68, 28.43], [-11.15, 15.01, 27.96], [2.13, 3.66, 26.65], [-11.49, 15.35, 26.13], [0.73, 5.06, 26.13], [-11.6, 13.53, 25.62], [-0.24, 0.24, 24.3], [-11.91, 13.85, 23.79], [-1.64, 1.64, 23.86], [-3.01, 3.01, 23.37], [-12.25, 14.21, 21.9], [-3.35, 3.35, 21.36], [1.77, 4.03, 21.45], [0.36, 5.38, 20.84], [-9.87, 11.8, 31.25], [-8.1, 11.96, 30.77], [-11.22, 13.15, 30.73], [-8.14, 10.07, 30.35], [-8.35, 12.21, 28.96], [-8.46, 10.39, 28.48], [-9.75, 13.61, 28.43], [-6.65, 10.51, 27.96], [-8.8, 10.73, 26.65], [-6.99, 10.85, 26.13], [-10.2, 12.13, 26.13], [-7.09, 9.03, 25.61], [-7.31, 11.17, 24.28], [-7.41, 9.34, 23.76], [-8.72, 12.57, 23.84], [-10.09, 13.95, 23.33], [-7.74, 9.67, 21.86], [-10.42, 14.28, 21.37], [-9.17, 11.09, 21.42], [-10.59, 12.46, 20.91]], "relaxed_positions_A": [[-11.58, 11.58, 7.46], [-9.65, 13.51, 7.15], [-9.65, 13.51, 10.02], [-11.58, 11.58, 10.1], [-11.58, 11.58, 12.81], [-9.65, 13.51, 12.81], [-9.63, 13.49, 15.56], [-11.55, 11.55, 15.6], [-11.35, 11.35, 19.13], [-9.55, 13.41, 18.18], [-7.72, 7.72, 7.46], [-5.79, 9.65, 7.15], [-5.79, 9.65, 10.02], [-7.72, 7.72, 10.1], [-7.72, 7.72, 12.81], [-5.79, 9.65, 12.81], [-5.78, 9.64, 15.5], [-7.7, 7.7, 15.59], [-7.6, 7.6, 18.9], [-5.88, 9.74, 18.15], [-7.72, 11.58, 7.46], [-9.65, 9.65, 7.15], [-9.65, 9.65, 10.02], [-7.72, 11.58, 10.1], [-7.72, 11.58, 12.81], [-9.65, 9.65, 12.81], [-9.62, 9.62, 15.53], [-7.7, 11.56, 15.57], [-7.7, 11.56, 19.05], [-9.53, 9.53, 18.2], [-3.86, 3.86, 7.46], [-1.93, 5.79, 7.15], [-1.93, 5.79, 10.02], [-3.86, 3.86, 10.1], [-3.86, 3.86, 12.81], [-1.93, 5.79, 12.81], [-1.92, 5.78, 15.61], [-3.85, 3.85, 15.6], [-3.81, 3.81, 18.92], [-1.99, 5.84, 18.39], [-3.86, 7.72, 7.46], [-5.79, 5.79, 7.15], [-5.79, 5.79, 10.02], [-3.86, 7.72, 10.1], [-3.86, 7.72, 12.81], [-5.79, 5.79, 12.81], [-5.77, 5.77, 15.55], [-3.85, 7.71, 15.6], [-4.11, 7.97, 19.24], [-5.74, 5.74, 18.2], [-0.0, 0.0, 7.46], [1.93, 1.93, 7.15], [-13.51, 13.51, 10.02], [-0.0, 0.0, 10.1], [0.0, 0.0, 12.81], [1.93, 1.93, 12.81], [-13.48, 13.48, 15.65], [-11.56, 15.42, 15.61], [-0.02, 0.02, 19.3], [-13.39, 13.39, 18.41], [-0.0, 3.86, 7.46], [-1.93, 1.93, 7.15], [-1.93, 1.93, 10.02], [-0.0, 3.86, 10.1], [0.0, 3.86, 12.81], [-1.93, 1.93, 12.81], [-1.92, 1.92, 15.56], [0.02, 3.84, 15.62], [0.0, 3.85, 19.19], [-1.92, 1.92, 18.17], [-5.39, 7.32, 31.26], [-3.63, 7.49, 30.77], [-6.74, 8.68, 30.74], [-3.66, 5.6, 30.36], [-3.87, 7.73, 28.97], [-3.98, 5.91, 28.49], [-5.28, 9.13, 28.43], [-2.17, 6.03, 27.96], [-4.33, 6.25, 26.65], [-2.51, 6.37, 26.14], [-5.73, 7.65, 26.14], [-2.61, 4.54, 25.64], [-2.84, 6.7, 24.3], [-2.94, 4.86, 23.8], [-4.25, 8.1, 23.81], [-5.62, 9.48, 23.25], [-3.28, 5.18, 21.96], [-5.96, 9.82, 21.28], [-4.67, 6.56, 21.48], [-6.03, 7.96, 20.65], [-0.89, 2.82, 31.26], [0.88, 2.98, 30.77], [-2.24, 4.17, 30.74], [0.84, 1.09, 30.36], [0.63, 3.23, 28.97], [0.52, 1.41, 28.49], [-0.77, 4.63, 28.43], [-13.1, 13.1, 27.96], [0.18, 1.75, 26.65], [-13.44, 13.44, 26.14], [-1.22, 3.15, 26.14], [-13.54, 11.62, 25.63], [1.65, 2.21, 24.3], [-13.89, 11.94, 23.79], [0.26, 3.6, 23.8], [-1.12, 4.98, 23.27], [-14.26, 12.29, 21.93], [-1.48, 5.33, 21.43], [-0.22, 2.13, 21.43], [-1.58, 3.56, 20.75], [-11.82, 9.89, 31.26], [-10.06, 10.06, 30.77], [-13.18, 11.25, 30.74], [-10.1, 8.17, 30.36], [-10.31, 10.3, 28.97], [-10.42, 8.49, 28.49], [-11.71, 11.71, 28.43], [-8.6, 8.6, 27.96], [-10.76, 8.83, 26.65], [-8.94, 8.94, 26.14], [-12.16, 10.23, 26.14], [-9.05, 7.11, 25.61], [-9.27, 9.27, 24.29], [-9.37, 7.44, 23.75], [-10.67, 10.67, 23.8], [-12.06, 12.06, 23.31], [-9.71, 7.78, 21.86], [-12.44, 12.44, 21.49], [-11.14, 9.21, 21.4], [-12.52, 10.66, 20.85], [-3.46, 9.25, 31.26], [-5.56, 5.56, 30.77], [-8.67, 6.75, 30.74], [-1.73, 7.53, 30.36], [-5.8, 5.8, 28.97], [-2.05, 7.84, 28.49], [-7.21, 7.2, 28.43], [-4.1, 4.1, 27.96], [-2.4, 8.18, 26.65], [-4.44, 4.44, 26.14], [-3.8, 9.58, 26.14], [-0.69, 6.47, 25.64], [-4.76, 4.76, 24.31], [-1.0, 6.8, 23.8], [-6.18, 6.18, 23.85], [-7.54, 7.54, 23.32], [-1.32, 7.14, 21.96], [-7.92, 7.92, 21.28], [-2.7, 8.52, 21.48], [-7.96, 6.03, 20.65], [1.04, 4.75, 31.26], [-1.05, 1.05, 30.77], [-0.31, 6.1, 30.74], [2.77, 3.02, 30.36], [-1.3, 1.3, 28.97], [2.45, 3.34, 28.49], [-2.7, 2.7, 28.43], [-11.17, 15.03, 27.96], [2.11, 3.68, 26.65], [-11.51, 15.37, 26.14], [0.71, 5.08, 26.14], [-11.62, 13.54, 25.63], [-0.27, 0.26, 24.31], [-11.94, 13.89, 23.79], [-1.67, 1.67, 23.86], [-3.03, 3.03, 23.37], [-12.29, 14.26, 21.93], [-3.43, 3.42, 21.27], [1.73, 4.08, 21.43], [0.3, 5.44, 20.75], [-9.89, 11.82, 31.26], [-8.13, 11.99, 30.77], [-11.25, 13.18, 30.74], [-8.17, 10.1, 30.36], [-8.38, 12.23, 28.97], [-8.49, 10.41, 28.49], [-9.78, 13.63, 28.43], [-6.67, 10.53, 27.96], [-8.83, 10.76, 26.65], [-7.01, 10.87, 26.14], [-10.23, 12.16, 26.14], [-7.11, 9.05, 25.61], [-7.34, 11.2, 24.28], [-7.44, 9.37, 23.75], [-8.75, 12.61, 23.85], [-10.12, 13.98, 23.37], [-7.78, 9.71, 21.86], [-10.52, 14.38, 21.26], [-9.21, 11.14, 21.4], [-10.67, 12.52, 20.85]], "largest_force_eV_per_A": 0.063}, "notes_on_the_results": {"known_limit": "Where our DFT code holds a lanthanide's 4f shell in the core, it uses pslibrary's PAW files with an added f projector. That projector was set by agreement with VASP, so a repeat in VASP isn't wholly independent. "}, "run_times": ["structure search with the learned potential PET-MAD and D3 (190 atoms): 265 s on 16 vCPUs (Intel Xeon).", "r²SCAN+rVV10 relaxation of a slab in our DFT code, 3 runs (70 to 190 atoms): 99 to 1,388 s each on 16 vCPUs (AMD EPYC).", "r²SCAN+rVV10 single point of a slab in our DFT code, 3 runs (70 to 190 atoms): 79 to 731 s each on 16 vCPUs (AMD EPYC)."]}